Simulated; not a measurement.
{"formula": "Ti6O", "space_group": "P-31m", "property": "electron–phonon coupling and superconductivity", "method": {"name": "Harmonic phonons and their coupling to the electrons by linear response in r²SCAN, without spin–orbit coupling, and then the isotropic Eliashberg equations, with an assumed μ* of 0.13, the conventional value (arXiv:cond-mat/9604124), which we take at the phonons' root mean square energy", "program": "dft", "known_error": "In our tests on 39 superconductors it gave 0.3 to 5.5 times the measured transition temperature, and typically 1.3 times, on 20 its λ was typically 1.5 times the value inferred from experiment, and a few metals that hardly superconduct, or don't, got transitions of up to 12 K."}, "notes": ["The mesh of phonons stands for a supercell 11 Å wide. The electrons' smearing of 0.4 eV, with which the phonons were calculated, can hide a weak charge-density wave. For the sums over the Fermi surface, the phonons and their coupling were interpolated onto a much denser mesh.", "Our own script gets the gap at 0 K, which is Δ and not 2Δ, from the isotropic transition by Mitrović's fit, the coherence length from that gap, and the penetration depth from λ and the plasma energy, as means over directions for a crystal without defects.", "The remaining notes are on the crystal's structure and ground state.", "A real form can lie above another if it is made at high pressure or temperature. DFT can also misrank two forms, as r²SCAN puts rutile above anatase, and hcp Co above bcc."], "caution": "Some of these results are doubtful; see the notes after them.", "values": {"electron_phonon_coupling_lambda": 0.41, "lambda_by_the_element_that_moves": {"Ti": 0.39, "O": 0.02}, "three_lowest_branches_share_of_lambda_percent": 32, "most_strongly_coupled_share_of_the_zone_that_gives_half_of_lambda_percent": 40, "superconducting_temperature_K": 0.44, "superconducting_temperature_at_other_mu_star_K": {"0.10": 1.0, "0.16": 0.15}, "superconducting_temperature_anisotropic_K": 0.51, "superconducting_temperature_by_mcmillans_formula_K": 0.51, "superconducting_temperature_by_allen_and_dynes_formula_K": 0.51, "superconducting_gap_meV": 0.067, "london_penetration_depth_nm": 89, "coherence_length_nm": 570, "sommerfeld_coefficient_with_phonon_enhancement_mJ_per_K2_per_mol_of_formula_units": 14, "states_of_both_spins_at_fermi_level_per_eV_per_atom": 0.61, "plasma_energy_eV": 2.6, "root_mean_square_fermi_speed_1e6_m_per_s": 0.26, "coupling_weighted_logarithmic_mean_phonon_energy_meV": 21, "coupling_weighted_root_mean_square_phonon_energy_meV": 24, "lambda_times_mean_square_phonon_energy_meV2": 250, "phonon_energy_below_which_half_of_lambda_lies_meV": 21, "highest_phonon_energy_meV": 63}, "structure": {"cell": {"a": 5.104, "c": 4.724}, "sites": [["Ti", "6k", 0.3305, 0, 0.2604], ["O", "1a", 0, 0, 0]], "relaxed_in": "r²SCAN", "starting_structure": "a calculated one from the Materials Project"}, "ground_state": {"method": "r²SCAN", "program": "dft", "energy_above_hull_meV_per_atom": 12, "magnetic_order": "none"}, "notes_on_the_results": {"notes": ["The anisotropic transition temperature is from equations that let the gap vary over the Fermi surface, and follow the density of states away from the Fermi level. At a quarter of that temperature, the middle 90% of the states at the Fermi level have gaps of 0.058 to 0.095 meV, a spread of 50% of their mean. With a transition under 1 K, that spread is unsure, and isn't among the values.", "With an eighth of the points on the mesh for the Fermi surface, λ comes out 5% lower, and the transition 0.1 K lower. The full mesh's density of states is within 3% of the converged one. The phonons' own mesh wasn't refined. At q = (0, 0, 0.5) and q = (0.5, 0, 0.5) in the reciprocal axes of the cell that is given, where a distortion would double the primitive cell, the phonons are merely interpolated, so an instability there could be missed.", "The remaining notes are on the crystal's structure and ground state.", "The crystal lies 12 meV per atom above another structure of this formula, a measured one (COD 1529015) in space group P-31c."]}, "run_times": {"this_property": ["r²SCAN single point, 2 runs (7 atoms): 5 s (96 k-points) and 13 s (1,100 k-points) on 4 vCPUs (AMD EPYC).", "r²SCAN relaxation (7 atoms, 8×8×8 k-mesh, 2 steps): 5 s on 16 vCPUs (AMD EPYC).", "r²SCAN DFPT electron–phonon coupling with its ground state, Boltzmann resistivity and Eliashberg equations (7 atoms, 324 k-points, 12-point q-mesh, 6,144-point fine k- and q-mesh): 35 min on 60 vCPUs (Intel Xeon).", "Together these used 35 vCPU-hours."]}}